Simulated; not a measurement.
{"formula": "Ba2PdF6", "space_group": "Cmce", "property": "effective masses", "method": {"name": "r²SCAN without spin–orbit coupling or phonons, as the bare bands' conductivity masses, averaged over each edge's carriers at 300 K", "program": "The DFT code and BoltzTraP2 26.3.1"}, "notes": ["A carrier's mass is the harmonic mean over directions.", "The distance to the next band is the least at one k-point, among the states within 0.1 eV of the edge.", "A density-of-states mass gives the effective density of states at 300 K, and can lie under the conductivity mass where a band isn't parabolic.", "Values are capped at 50 mₑ. A heavier mass is only rough, and the interpolation's noise can make it far too light.", "Coordinates of k are in the reciprocal axes of the conventional cell.", "The remaining notes are on the crystal's structure and ground state.", "In our tests on compounds of Rh, Ir, Pd, Pt or Au with oxygen or a halogen, the gap in r²SCAN was typically 30 to 50% narrower than HSE06's, which may itself be too wide."], "caution": "Some of these results are doubtful; see the notes after them.", "structure": {"cell": {"a": 17.075, "b": 6.201, "c": 6.196}, "sites": [["Ba", "8d", 0.3396, 0, 0], ["Pd", "4a", 0, 0, 0], ["F", "8e", 0.25, 0.2442, 0.25], ["F", "16g", 0.0826, 0.1581, 0.8416]], "relaxed_in": "r²SCAN", "starting_structure": "a measured one from the Crystallography Open Database"}, "values": {"electron_mass_mₑ": 25, "electron_masses_by_direction_mₑ": {"along c": 17, "along b": 17, "along a": "over 50"}, "electron_density_of_states_mass_mₑ": 22, "effective_density_of_conduction_states_at_300_K_per_cm3": 2.7e+21, "conduction_bottom_at": "zone-boundary point k = (0.5, 0.5, 0.5)", "distance_to_the_next_conduction_band_eV": 0.0, "hole_mass_mₑ": 17, "hole_masses_by_direction_mₑ": {"along c": 11, "along b": 11, "along a": "over 50"}, "hole_density_of_states_mass_mₑ": 25, "effective_density_of_valence_states_at_300_K_per_cm3": 3.2e+21, "valence_top_at": "zone-boundary point k = (1, 0, 0)", "distance_to_the_next_valence_band_eV": 0.0}, "ground_state": {"method": "r²SCAN", "program": "dft", "energy_above_hull_meV_per_atom": 0, "magnetic_order": "none"}, "notes_on_the_results": {"notes": ["Electrons, whose edge lies at the zone-boundary point k = (0.5, 0.5, 0.5): 17.0 mₑ along c, 17.4 along b and 360 along a, with a harmonic mean of 25.2. Their density-of-states mass, with all bands and valleys, is 22.5 mₑ. Two bands meet at the edge.", "The valence band comes within 0.02 eV of its top at the zone-boundary point k = (0.5, 0.5, 0.5) too.", "Holes, whose edge lies at the zone-boundary point k = (1, 0, 0): 11.1 mₑ along c, 11.3 along b and 1500 along a, with a harmonic mean of 16.7. Their band comes within 0.02 eV of that edge at the zone-boundary point k = (0.5, 0.5, 0.5), where the gap counts as direct. Their density-of-states mass, with all bands and valleys, is 25.2 mₑ. At the edge's own wavevector, the next band lies 0.05 eV lower. Among the states within 0.1 eV of the edge, that vertical distance falls to zero.", "HSE06 puts a band edge in another valley, so the masses may differ from these.", "The gap of these bands, 2.21 eV, is well under HSE06's with spin–orbit coupling, 4.04, so their edges may be other states than the real ones, or have other shapes."], "on_the_method": {"known_error": "We have no test on bands as narrow as its electrons' and holes', whose masses depend strongly on the functional, and whose real carriers often hop as small polarons."}}, "run_times": {"this_property": ["r²SCAN single point with band energies, 4 runs (18 atoms, 36 k-points): from 11 s (bands at 42 k-points) to 50 s (bands at 320 k-points) on 16 vCPUs, summing to 2.1 min.", "r²SCAN single point with band energies (18 atoms, 36 k-points, bands at 1 k-point): 8 s on 4 vCPUs (AMD EPYC).", "BoltzTraP2, band interpolation and Boltzmann transport (18 atoms, 10 bands, 225 irreducible k-points): 4 s on 4 vCPUs (Intel Xeon).", "Together these used 34 vCPU-minutes."]}}